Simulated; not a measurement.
{"material": "amorphous C₆₇Si₂₂H₁₁ at 2.117 g/cm³", "nominal_atomic_percent": {"C": 67.0, "H": 11.0, "Si": 22.0}, "how_its_cells_were_made": "Learned potentials (NEPs) cooled 6 melts of about 109 atoms (starting temperature 3700 to 4000 K) at 34 to 130 K/ps, at the stated density. Of several coolings of each, the amorphous one of lowest energy was annealed by the learned potential PET-MAD. The amorphous ones were 5 from NEP89. VASP, in r²SCAN+rVV10 without spin, then relaxed each glass's atoms at 0 K. Springs hindered gas molecules from forming while it was hot. The density is an input. So fast a quench leaves far more dangling bonds than a real film has, and the composition may really crystallise or unmix.", "remarks": ["Some of these results are doubtful; see the notes after them."], "cell": "Number 1 of 5. One cell's values scatter about the glass's.", "atoms_in_the_cell": {"C": 73, "H": 12, "Si": 24}, "structure": {"method": "A learned potential's quench, last relaxed in r²SCAN+rVV10 by our DFT code.", "cubic_cell_side_angstrom": 10.703, "positions_angstrom": {"C": [[6.52, 4.77, 2.47], [2.27, 0.93, 5.48], [3.71, 1.92, 10.48], [6.54, 3.32, 0.01], [10.34, 5.01, 6.69], [9.85, 7.93, 9.05], [1.79, 8.35, 6.47], [9.69, 8.91, 7.94], [5.6, 5.39, 4.68], [1.43, 2.25, 1.71], [6.37, 9.48, 1.83], [3.63, 6.86, 4.89], [9.97, 7.5, 0.68], [0.67, 9.43, 2.79], [9.3, 1.3, 1.73], [9.56, 5.44, 3.01], [8.4, 2.2, 2.25], [3.44, 0.24, 6.27], [0.7, 9.23, 4.31], [7.87, 4.43, 4.62], [9.66, 6.13, 7.32], [3.55, 7.31, 0.67], [2.75, 8.4, 0.2], [5.77, 1.22, 3.49], [0.99, 3.37, 3.74], [2.59, 8.62, 9.52], [2.73, 7.76, 4.26], [0.78, 3.6, 5.08], [1.94, 9.91, 9.01], [10.53, 9.93, 10.57], [6.3, 3.99, 6.47], [3.09, 7.61, 8.59], [1.8, 2.44, 3.01], [9.18, 5.2, 1.63], [1.66, 4.26, 9.92], [9.75, 1.7, 6.76], [5.46, 5.06, 6.05], [10.21, 10.12, 4.75], [5.55, 4.37, 10.26], [10.31, 4.49, 5.4], [1.68, 8.46, 5.03], [2.87, 7.92, 2.88], [9.87, 4.19, 9.65], [9.7, 5.62, 9.87], [4.41, 5.5, 8.29], [9.74, 6.53, 8.78], [4.71, 1.23, 4.42], [4.78, 0.72, 5.72], [9.2, 4.68, 4.29], [4.57, 6.22, 2.66], [10.16, 8.43, 10.32], [3.89, 6.52, 9.12], [4.19, 6.4, 10.52], [1.1, 10.7, 10.11], [5.11, 5.4, 0.4], [9.61, 6.11, 0.52], [4.59, 6.16, 4.07], [7.48, 3.7, 5.82], [6.68, 4.88, 3.87], [2.27, 2.17, 8.06], [10.39, 6.53, 3.37], [3.64, 6.72, 6.31], [3.28, 0.11, 2.16], [9.09, 7.02, 6.47], [0.44, 3.59, 9.72], [5.43, 5.43, 1.83], [3.67, 7.12, 2.09], [4.86, 4.24, 8.93], [8.68, 8.37, 6.89], [8.83, 1.44, 9.21], [9.78, 1.51, 8.24], [2.81, 7.58, 7.13], [4.48, 5.71, 6.88]], "H": [[1.65, 5.3, 10.22], [9.01, 6.75, 5.42], [0.08, 6.54, 4.38], [9.12, 3.69, 9.05], [0.33, 3.91, 3.08], [10.08, 2.73, 6.58], [7.72, 8.29, 7.43], [9.25, 9.81, 8.38], [3.4, 9.86, 6.1], [5.93, 8.48, 1.74], [0.63, 2.86, 1.31], [0.45, 4.62, 7.3]], "Si": [[1.91, 2.57, 6.25], [6.84, 10.23, 0.09], [6.49, 0.26, 6.54], [5.63, 0.21, 8.78], [10.42, 7.92, 2.34], [7.13, 2.19, 9.23], [7.75, 9.61, 3.15], [3.27, 0.5, 8.17], [2.27, 9.28, 1.85], [0.77, 9.49, 7.52], [0.69, 1.79, 9.09], [9.15, 0.44, 0.08], [7.59, 1.34, 3.74], [9.84, 10.53, 2.86], [2.93, 1.16, 3.73], [5.16, 0.18, 2.1], [8.04, 1.93, 5.96], [2.42, 1.04, 0.72], [0.36, 0.45, 6.0], [7.79, 3.83, 1.46], [8.33, 9.55, 5.44], [3.12, 3.27, 9.39], [5.57, 2.9, 7.75], [5.41, 1.79, 0.37]]}}, "density": {"method": "It's an input.", "g_per_cm3": 2.12}, "pressure": {"method": "The static pressure at that density, in r²SCAN+rVV10 by our DFT code.", "known_error": "It was within 1.5 GPa of VASP's in 19 films. It depends on the quench, and isn't a prediction of a deposited film's stress.", "gpa": -3.9}, "thermal_conductivity": {"method": "Calculated by the harmonic theory of Allen and Feldman, in r²SCAN+rVV10 without spin, by our plane-wave PAW DFT code. That relaxed the cell's atoms again at its volume, to 0.003 eV/Å, and found its force constants by perturbation theory, at 500 eV and the k-point (¼, ¼, ¼). They were interpolated to 4×4×4 wavevectors. The long-ranged forces of the Born charges are left out in this cell, where the filled and empty levels at that k-point, which may be a defect's, lie within 0.5 eV, and the levels there are smeared by 0.05 eV. A mode's diffusivity sums its couplings to the others by the heat flux, and we gave that sum's delta function a Gaussian's standard deviation of 2 meV, which is four spacings of the lower half of the modes. The modes have Bose–Einstein statistics, and the structure is frozen at every temperature. Anharmonicity, the long free paths of sound waves, any electrons' heat and a film's interfaces are left out.", "known_error": "It failed its check, and can read far too low. For 17 films of silicon nitride, silicon and carbon at room temperature, it gave a median 0.7 of the measured value, and 0.4 to 1.0 for eight in ten. It told them apart no better than one constant does. Hydrogenated silicon came out at a third of the measured value, and a bulk diamond-like carbon at under a tenth. Three carbon films read 0.8 to 1.5 at room temperature, and 0.4 to 0.9 at 100 K.", "at_300_k_w_per_m_k": 1.13, "along_x_y_and_z_at_300_k_w_per_m_k": [0.85, 0.776, 1.77], "by_temperature_w_per_m_k": {"100 K": 0.411, "150 K": 0.659, "200 K": 0.858, "250 K": 1.01, "300 K": 1.13, "400 K": 1.3, "500 K": 1.4, "600 K": 1.47}}, "notes_on_the_results": {"remarks": ["1 of the 6 melts ended with crystallites or stacked layers, and is left out."]}, "run_times": ["r²SCAN+rVV10 relaxation, perturbation theory and Allen–Feldman sums in our DFT code (109 atoms): 498 s on 16 vCPUs (AMD EPYC)."]}